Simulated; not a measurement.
{"formula": "Sr5Al2As6", "space_group": "Pbam", "property": "phonon spectrum", "method": {"name": "harmonic phonons by finite displacements in r²SCAN+rVV10", "program": "The DFT code for the forces and phonopy 4.13 for the interpolation, with our own scripts for the force constants and sums", "known_error": "In our tests of r²SCAN on insulators without moments, the highest optical frequency at Γ, without any longitudinal shift, was typically 1.3% from the measured one (91 crystals) and the entropy at 298 K 1.2% (62), with nine in ten within about 6 and 4%, but one soft polar mode was 30% too low."}, "notes": ["The force constants are from frozen waves at 8 distinct wavevectors, on a superlattice that is at least 8 Å across.", "The LO–TO splitting is from Born charges and ε∞ found by perturbation theory with r²SCAN.", "On a superlattice under 10 Å across the displacements may be off by 5% or more, since it has few of the long waves on which they rest.", "The sums over the modes are given whether or not the crystal survives to each temperature, and leave out anharmonicity and thermal expansion.", "An instability between the calculated wavevectors could be missed, as could a weak one to a uniform strain.", "The Debye temperature is that of a Debye spectrum with the same mean frequency, and can lie far from the usual one, which rests on the sound waves.", "The dispersion's lines are in the reciprocal axes of the conventional cell, and run from Γ up to the wave that doubles the primitive cell. A point with * is interpolated, which is least sure for the lowest branches, and can make a real mode imaginary. At ζ = 0 the longitudinal modes have their shift for that direction. On a superlattice under 10 Å across, a low mode with * can be off by half or more, as one was in our test of HfVGe.", "Wavevectors q are in the reciprocal axes of the conventional cell."], "caution": "The crystal's structure or ground state is in some doubt; see the notes after the results.", "values": {"has_imaginary_modes": false, "highest_frequency_cm-1": 351, "optical_frequencies_at_gamma_cm-1": [54, 55, 58, 58, 58, 59, 65, 69, 69, 76, 82, 83, 85, 86, 86, 92, 93, 96, 96, 98, 103, 103, 103, 107, 108, 108, 109, 111, 113, 115, 116, 121, 121, 127, 129, 129, 130, 131, 138, 139, 142, 146, 148, 149, 150, 151, 152, 154, 155, 155, 156, 158, 164, 171, 172, 175, 178, 179, 186, 192, 194, 230, 231, 232, 236, 248, 252, 282, 283, 283, 284, 328, 330, 335, 351], "frequencies_at_zone_boundary_cm-1": {"q = (0, 1/2, 0)": [32, 32, 32, 32, 52, 52, 61, 61, 68, 68, 68, 68, 73, 73, 77, 77, 86, 86, 91, 91, 95, 95, 98, 98, 107, 107, 107, 107, 112, 112, 113, 113, 120, 120, 124, 124, 126, 126, 134, 134, 134, 134, 137, 137, 147, 147, 149, 149, 155, 155, 157, 157, 160, 160, 163, 163, 173, 173, 176, 176, 185, 185, 191, 191, 231, 231, 235, 235, 250, 250, 282, 282, 284, 284, 329, 329, 346, 346], "q = (1/2, 0, 0)": [36, 36, 36, 36, 55, 55, 63, 63, 68, 68, 70, 70, 80, 80, 81, 81, 82, 82, 90, 90, 96, 96, 98, 98, 103, 103, 108, 108, 110, 110, 110, 110, 111, 111, 119, 119, 127, 127, 129, 129, 134, 134, 138, 138, 146, 146, 153, 153, 155, 155, 157, 157, 160, 160, 165, 165, 168, 168, 178, 178, 189, 189, 192, 192, 232, 232, 241, 241, 250, 250, 283, 283, 284, 284, 333, 333, 343, 343], "q = (1/2, 1/2, 0)": [44, 44, 47, 47, 49, 49, 55, 55, 68, 68, 71, 71, 79, 79, 84, 84, 85, 85, 87, 87, 90, 90, 98, 98, 105, 105, 105, 105, 105, 105, 110, 110, 114, 114, 121, 121, 125, 125, 134, 134, 136, 136, 138, 138, 149, 149, 154, 154, 156, 156, 156, 156, 161, 161, 164, 164, 168, 168, 179, 179, 184, 184, 194, 194, 232, 232, 238, 238, 249, 249, 283, 283, 284, 284, 335, 335, 339, 339], "q = (1/2, 1/2, 1/2)": [64, 64, 77, 77, 79, 79, 82, 82, 83, 83, 96, 96, 100, 100, 100, 100, 103, 103, 108, 108, 109, 109, 112, 112, 113, 113, 116, 116, 117, 117, 128, 128, 130, 130, 135, 135, 140, 140, 142, 142, 145, 145, 146, 146, 149, 149, 153, 153, 156, 156, 159, 159, 169, 169, 170, 170, 171, 171, 175, 175, 181, 181, 184, 184, 216, 216, 226, 226, 235, 235, 306, 306, 308, 308, 310, 310, 312, 312], "q = (0, 1/2, 1/2)": [66, 66, 73, 73, 77, 77, 82, 82, 84, 84, 90, 90, 94, 94, 102, 102, 104, 104, 105, 105, 109, 109, 113, 113, 118, 118, 122, 122, 123, 123, 130, 130, 131, 131, 134, 134, 137, 137, 139, 139, 145, 145, 149, 149, 150, 150, 152, 152, 157, 157, 159, 159, 160, 160, 168, 168, 173, 173, 178, 178, 182, 182, 184, 184, 216, 216, 226, 226, 235, 235, 305, 305, 306, 306, 311, 311, 312, 312], "q = (1/2, 0, 1/2)": [69, 69, 72, 72, 76, 76, 83, 83, 87, 87, 97, 97, 98, 98, 100, 100, 101, 101, 103, 103, 110, 110, 114, 114, 114, 114, 116, 116, 120, 120, 128, 128, 128, 128, 137, 137, 137, 137, 141, 141, 146, 146, 149, 149, 149, 149, 151, 151, 157, 157, 158, 158, 169, 169, 171, 171, 171, 171, 173, 173, 181, 181, 184, 184, 216, 216, 226, 226, 235, 235, 307, 307, 308, 308, 309, 309, 311, 311], "q = (0, 0, 1/2)": [69, 70, 72, 74, 76, 77, 78, 80, 84, 85, 86, 87, 90, 94, 99, 100, 105, 105, 108, 112, 113, 114, 114, 114, 116, 118, 118, 121, 121, 125, 126, 128, 130, 133, 133, 135, 136, 139, 141, 144, 146, 147, 147, 148, 148, 150, 151, 151, 154, 157, 157, 159, 160, 162, 168, 168, 172, 174, 178, 178, 179, 183, 184, 185, 215, 218, 224, 227, 233, 236, 304, 305, 308, 309, 309, 311, 312, 312]}, "dispersion_cm-1": {"(ζ, 0, 0)": {"ζ = 0": [0, 0, 0, 54, 55, 58, 58, 58, 59, 65, 69, 69, 76, 82, 83, 85, 86, 86, 92, 93, 96, 96, 98, 103, 103, 103, 107, 108, 108, 109, 111, 113, 115, 116, 121, 121, 127, 129, 130, 131, 137, 138, 139, 143, 146, 148, 149, 150, 151, 152, 154, 155, 155, 156, 158, 171, 171, 172, 175, 179, 186, 189, 192, 197, 231, 232, 236, 244, 248, 252, 282, 283, 283, 284, 330, 335, 336, 351], "ζ = 1/4*": [19, 19, 34, 51, 51, 54, 55, 61, 63, 66, 70, 74, 76, 82, 83, 84, 85, 86, 92, 93, 94, 96, 98, 100, 100, 104, 107, 107, 108, 110, 111, 112, 114, 115, 117, 123, 127, 129, 131, 133, 133, 135, 137, 142, 143, 148, 149, 154, 154, 154, 155, 156, 158, 158, 161, 166, 170, 172, 175, 181, 183, 191, 192, 195, 231, 232, 238, 243, 249, 252, 282, 283, 283, 284, 331, 334, 338, 348], "ζ = 1/2": [36, 36, 36, 36, 55, 55, 63, 63, 68, 68, 70, 70, 80, 80, 81, 81, 82, 82, 90, 90, 96, 96, 98, 98, 103, 103, 108, 108, 110, 110, 110, 110, 111, 111, 119, 119, 127, 127, 129, 129, 134, 134, 138, 138, 146, 146, 153, 153, 155, 155, 157, 157, 160, 160, 165, 165, 168, 168, 178, 178, 189, 189, 192, 192, 232, 232, 241, 241, 250, 250, 283, 283, 284, 284, 333, 333, 343, 343]}, "(0, ζ, 0)": {"ζ = 0": [0, 0, 0, 54, 55, 58, 58, 58, 59, 65, 69, 69, 76, 82, 83, 85, 86, 87, 92, 93, 96, 96, 98, 103, 103, 103, 107, 108, 108, 110, 111, 113, 116, 121, 121, 123, 127, 129, 129, 131, 134, 138, 140, 142, 146, 149, 150, 151, 151, 154, 155, 155, 156, 158, 164, 167, 171, 175, 176, 178, 179, 186, 192, 194, 230, 231, 232, 240, 248, 252, 282, 283, 283, 284, 328, 330, 340, 351], "ζ = 1/4*": [16, 16, 27, 45, 46, 59, 60, 60, 66, 67, 70, 71, 74, 77, 80, 81, 85, 88, 90, 92, 93, 96, 97, 101, 104, 106, 108, 109, 110, 111, 112, 115, 117, 122, 122, 123, 126, 128, 130, 131, 134, 137, 138, 140, 144, 148, 149, 154, 154, 155, 156, 156, 157, 158, 163, 165, 171, 175, 176, 176, 182, 186, 191, 193, 231, 231, 233, 238, 249, 252, 282, 283, 284, 284, 328, 330, 342, 349], "ζ = 1/2": [32, 32, 32, 32, 52, 52, 61, 61, 68, 68, 68, 68, 73, 73, 77, 77, 86, 86, 91, 91, 95, 95, 98, 98, 107, 107, 107, 107, 112, 112, 113, 113, 120, 120, 124, 124, 126, 126, 134, 134, 134, 134, 137, 137, 147, 147, 149, 149, 155, 155, 157, 157, 160, 160, 163, 163, 173, 173, 176, 176, 185, 185, 191, 191, 231, 231, 235, 235, 250, 250, 282, 282, 284, 284, 329, 329, 346, 346]}, "(0, 0, ζ)": {"ζ = 0": [0, 0, 0, 54, 55, 58, 58, 58, 59, 66, 69, 69, 76, 82, 83, 85, 86, 86, 93, 93, 96, 96, 98, 103, 103, 103, 107, 108, 108, 109, 111, 113, 115, 116, 121, 121, 127, 129, 130, 130, 131, 138, 139, 142, 146, 148, 149, 150, 151, 152, 154, 155, 155, 156, 164, 171, 172, 175, 178, 179, 182, 186, 192, 194, 230, 231, 232, 236, 248, 252, 282, 283, 284, 305, 328, 330, 335, 351], "ζ = 1/4*": [52, 52, 60, 63, 66, 69, 72, 76, 78, 79, 82, 83, 85, 90, 92, 93, 98, 98, 98, 103, 104, 107, 108, 109, 112, 116, 117, 118, 120, 120, 122, 122, 122, 126, 127, 127, 133, 134, 135, 136, 137, 138, 139, 139, 143, 144, 149, 151, 151, 155, 155, 156, 160, 166, 166, 167, 168, 172, 177, 177, 179, 181, 184, 188, 223, 229, 229, 230, 238, 244, 299, 300, 300, 304, 316, 320, 320, 329], "ζ = 1/2": [69, 70, 72, 74, 76, 77, 78, 80, 84, 85, 86, 87, 90, 94, 99, 100, 105, 105, 108, 112, 113, 114, 114, 114, 116, 118, 118, 121, 121, 125, 126, 128, 130, 133, 133, 135, 136, 139, 141, 144, 146, 147, 147, 148, 148, 150, 151, 151, 154, 157, 157, 159, 160, 162, 168, 168, 172, 174, 178, 178, 179, 183, 184, 185, 215, 218, 224, 227, 233, 236, 304, 305, 308, 309, 309, 311, 312, 312]}}, "density_of_states": {"bin_width_cm-1": 20, "percent_of_modes": [0, 1, 3, 9, 12, 15, 14, 13, 11, 5, 1, 6, 1, 0, 2, 5, 2, 0]}, "mean_frequency_cm-1": 150, "mean_frequency_by_element_cm-1": {"Sr": 116, "Al": 257, "As": 142}, "debye_temperature_of_the_mean_frequency_K": 288, "widest_gap_cm-1": 30, "branch_groups": [{"branches": 64, "range_cm-1": [0, 197], "kinetic_energy_percent": {"As": 51, "Sr": 46}}, {"branches": 6, "range_cm-1": [215, 252], "kinetic_energy_percent": {"Al": 51, "As": 43}}, {"branches": 8, "range_cm-1": [282, 351], "kinetic_energy_percent": {"Al": 86, "As": 13}}], "zero_point_energy_meV_per_atom": 27.9, "vibrational_free_energy_meV_per_atom": {"50 K": 27, "100 K": 23, "200 K": 1, "298 K": -31, "600 K": -174, "1000 K": -423}, "vibrational_entropy_J_per_K_mol_atoms": {"50 K": 4.1, "100 K": 13.1, "200 K": 27.1, "298 K": 36.3, "600 K": 53.3, "1000 K": 65.9}, "isochoric_heat_capacity_J_per_K_mol_atoms": {"50 K": 8.7, "100 K": 17.2, "200 K": 22.3, "298 K": 23.7, "600 K": 24.6, "1000 K": 24.8}, "isochoric_specific_heat_at_298_K_J_per_g_K": 0.327, "mean_on_site_force_constant_N_per_m": {"Sr": 78, "Al": 114, "As": 102}, "rms_displacement_along_one_axis_at_298_K_Å": {"Sr": 0.098, "Al": 0.095, "As": 0.091}, "rms_displacement_along_one_axis_at_0_K_Å": {"Sr": 0.044, "Al": 0.054, "As": 0.043}, "rms_displacement_by_axis_at_298_K_Å": {"Sr": {"a": 0.095, "b": 0.099, "c": 0.099}, "Al": {"a": 0.096, "b": 0.099, "c": 0.09}, "As": {"a": 0.088, "b": 0.092, "c": 0.092}}}, "structure": {"cell": {"a": 11.975, "b": 13.699, "c": 4.267}, "sites": [["Sr", "2a", 0, 0, 0], ["Sr", "4g", 0.0879, 0.2535, 0], ["Sr", "4g", 0.1747, 0.5118, 0], ["Al", "4h", 0.1741, 0.7094, 0.5], ["As", "4g", 0.1607, 0.8096, 0], ["As", "4h", 0.0097, 0.4085, 0.5], ["As", "4h", 0.1613, 0.1005, 0.5]], "relaxed_in": "r²SCAN+rVV10", "starting_structure": "a calculated one from the Alexandria database"}, "ground_state": {"method": "r²SCAN+rVV10", "program": "dft", "energy_above_hull_meV_per_atom": 19, "magnetic_order": "none"}, "notes_on_the_results": {"notes": ["The optical frequencies at Γ are without the shift of the longitudinal modes, which takes none above the highest.", "The zone's boundary is listed only where a wave doubles the cell. The softest mode there has 49% of its kinetic energy on Sr and 46% on As, and moves the atoms mostly along c. Sr moves furthest.", "The remaining notes are on the crystal's structure and ground state.", "In r²SCAN+rVV10, a gap as narrow as this crystal's is often half the real one, or less."]}, "run_times": {"this_property": ["r²SCAN+rVV10 single point, 113 runs: from 18 s (26 atoms, 96 k-points) to 5.2 min (52 atoms, 48 k-points) on 16 vCPUs, summing to 4.0 h.", "r²SCAN DFPT permittivity and Born charges with their ground state (26 atoms, 56 k-points, further k-points of its own for the field's response): 6.4 min on 16 vCPUs (Intel Xeon).", "phonopy, phonon spectrum and thermal properties from given force constants (26 atoms): 4 s on 4 vCPUs (AMD EPYC).", "phonopy, phonon density of states from given force constants (26 atoms): 2 s on 4 vCPUs (AMD EPYC).", "phonopy, phonon dispersion from given force constants (26 atoms): 2 s on 4 vCPUs (AMD EPYC).", "Together these used 65 vCPU-hours."]}}